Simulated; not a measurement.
{"formula": "Y3AsSe2", "space_group": "P-3m1", "property": "orbital make-up of the electronic states", "method": {"name": "r²SCAN, with Löwdin's projections of the states", "program": "our DFT code", "known_error": "In our tests on 61 crystals, our DFT code and VASP agreed within 0.05 eV on a centre and 1 point on a share nine times in ten, but another choice of orbitals often changes a share by 10 to 60% of itself, and typically moves a centre by 0.1 eV, or by 0.3 for an early metal's d and 0.7 for a metal's p."}, "notes": ["Our DFT code projects the states on free atoms' orbitals, made orthogonal by Löwdin's method, and our own script averages over energy, so counts and shares are approximate.", "A shell's centre is the mean energy of the middle 80% of its filled states, over all its element's atoms, and its marks are the means around their 10% and 90% points. Its count includes its share of the bonds, so a formally empty shell has one too.", "Energies are from the Fermi level, and states are counted down to −17 eV. A shell may have gaps between its marks, so its centre is a mean and needn't be a level. Weight in a distant band can pull a mark far out, and the centre too.", "Densities of states are of both spins, and are converged to about 5%, except beside narrow peaks and in dips. Those at the Fermi level are averaged over about 0.1 eV, so beside a steep edge they take in its tail.", "The rest of the states lies in shells that aren't named, such as most elements' outer s, or in no orbital, as between the atoms. Most metals' empty p shells aren't projected on, so their neighbours' counts and shares take in part of that weight.", "The d shell of Y is wide enough to take in part of the neighbours' states, so its weight in the filled states and at the Fermi level can be too high.", "These states are calculated without spin–orbit coupling, which would split Se 4p."], "caution": "The crystal's structure or ground state is in some doubt; see the notes after the results.", "structure": {"cell": {"a": 4.089, "c": 10.025}, "sites": [["Y", "1a", 0, 0, 0], ["Y", "2d", "1/3", "2/3", 0.3407], ["As", "1b", 0, 0, 0.5], ["Se", "2d", "1/3", "2/3", 0.834]], "relaxed_in": "r²SCAN", "starting_structure": "a calculated one from the Open Quantum Materials Database"}, "values": {"filled_shells": {"Y 4d": {"electrons_per_atom": 2.1, "centre_eV": null, "lower_mark_eV": null, "upper_mark_eV": -0.4}, "As 4s": {"electrons_per_atom": 1.5, "centre_eV": -11.53, "lower_mark_eV": -11.8, "upper_mark_eV": -11.1}, "As 4p": {"electrons_per_atom": 3.9, "centre_eV": -3.4, "lower_mark_eV": -4.7, "upper_mark_eV": -2.7}, "Se 4p": {"electrons_per_atom": 4.6, "centre_eV": -5.21, "lower_mark_eV": -6.3, "upper_mark_eV": -4.1}}, "states_at_the_fermi_level_per_eV_per_atom": 0.4, "mean_states_per_eV_per_atom_in_ranges_from_the_fermi_level": {"−1.5 to 0 eV": 0.21, "−0.3 to 0 eV": 0.35, "0 to 0.3 eV": 0.46, "0 to 1.5 eV": 0.62}, "shares_at_the_fermi_level_percent": {"Y 4d": 84, "Se 4p": 6, "As 4p": 3, "the rest": 7}, "states_at_the_fermi_level_per_eV_per_atom_of_its_element": {"Y 4d": 0.68, "As 4s": 0.004, "As 4p": 0.084, "Se 4p": 0.075}}, "ground_state": {"method": "r²SCAN", "program": "our DFT code", "energy_above_hull_meV_per_atom": 14, "magnetic_order": "none"}, "notes_on_the_results": {"notes": ["Part of Y 4d lies far down, among the s bands, which pull its lower mark down to −10.4 eV, and can pull its centre too, which comes out at −3.82 eV, so neither is given as a value.", "Within 1.5 eV of the Fermi level the density of states, per eV and atom and averaged over about 0.1 eV, is highest (0.87) at the upper end of that range. Within 1.5 eV of the Fermi level it is lowest (0.068) at the lower end of that range.", "The remaining notes are on the crystal's structure and ground state.", "The crystal lies 14 meV per atom above another structure of this formula, one from Alexandria in space group Immm."]}, "run_times": {"this_property": ["Our DFT code, r²SCAN single point with density of states (6 atoms, 400 k-points, 2,527-point k-mesh for the density of states): 11 s on 16 vCPUs (AMD EPYC)."]}}